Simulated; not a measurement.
{"material": "Au(001) on SrMoO₃(110) (cubic perovskite structure)", "family": "metal films on metallic oxides", "design": {"metal": "Au(001)", "substrate": "SrMoO3(110)"}, "interface": "Au(001) on SrMoO₃(110) (cubic perovskite structure)", "metal_structure": "fcc", "model": "A clean film on a clean face, at 0 K. It is strained to a common cell with at least six of its atoms to a layer, and never to a smaller one or a multiple of that, even where the two lattices match, so it usually meets the face at many different sites. The work of adhesion is the work to part them, or twice the metal's surface energy if that is less. The contact angle follows from it by the Young–Dupré equation.", "method": "r²SCAN+rVV10 with PAW at 450 eV, in the DFT code. The learned potential PET-MAD searched for the face's reconstruction and the film's placing, and DFT relaxed the lowest that it found, with the ceramic's lower half held and the film's outer layers rigid. There is no dipole correction. Each material's crystal and surface energy, and an insulator's band edges, were calculated once beforehand, and aren't among this design's timed runs.", "check_against_measurements": {"summary": "No measurement of wetting was found for these crystals, so the values are unchecked. On insulating oxides and halides, the same method's changes were 0.73 J/m² off, against 0.84 for predicting none.", "properties": {}}, "warnings": ["This face is polar, so half of its outermost plane was moved to the slab's other side. A real one may be compensated otherwise."], "caution": "Some of these results are doubtful; see the notes after them.", "work_of_adhesion_J_per_m2": 1.4, "work_to_part_J_per_m2": 1.4, "work_to_part_before_sides_relax_J_per_m2": 1.83, "work_to_part_by_PET_MAD_J_per_m2": 0.86, "given_back_as_sides_relax_J_per_m2": {"film": 0.21, "ceramic": 0.23}, "contact_angle_degrees": 90, "metal_surface_energy_J_per_m2": 1.39, "ceramic_surface_energy_mean_of_both_faces_J_per_m2": 1.74, "first_layer_above_highest_ceramic_atom_angstrom": 2.07, "first_layer_to_nearest_ceramic_atom": {"Au–O": {"least_angstrom": 2.38, "mean_angstrom": 2.91, "film_atoms": 8, "film_atoms_near_the_least": 2, "near_means_within_angstrom": 0.35}, "Au–Mo": {"least_angstrom": 2.79, "mean_angstrom": 3.44, "film_atoms": 8, "film_atoms_near_the_least": 2, "near_means_within_angstrom": 0.35}, "Au–Sr": {"least_angstrom": 3.28, "mean_angstrom": 3.34, "film_atoms": 8, "film_atoms_near_the_least": 8, "near_means_within_angstrom": 0.35}}, "in_the_top_angstrom_of_a_cell_of_the_bare_face": "1 O", "area_angstrom2": 66.6, "film_principal_strains": [0.0246, -0.034], "angle_as_laid_between_film_shortest_in_plane_bond_and_face_shortest_repeat_degrees": 0.0, "k_mesh": [5, 2, 1], "crystals": ["SrMoO₃ is indexed in Pm-3m, with a = 3.961 Å, as DFT relaxed it. It started from the Materials Project's entry mp-18747, which PET-MAD relaxed first."], "structure_relaxed_by_PET_MAD": {"cell_angstrom": [[-5.602, 0.0, 0.0], [0.0, -11.883, 0.0], [0.0, 0.0, 26.993]], "elements": ["O", "O", "O", "Mo", "Mo", "Mo", "O", "O", "O", "Sr", "Sr", "Sr", "O", "O", "O", "O", "O", "O", "Mo", "Mo", "Mo", "O", "O", "O", "Sr", "Sr", "Sr", "O", "O", "O", "O", "O", "O", "Sr", "Sr", "Sr", "Mo", "Mo", "Mo", "O", "O", "O", "O", "O", "O", "Au", "Au", "Au", "Au", "Au", "Au", "Au", "Au", "Au", "Au", "Au", "Au", "Au", "Au", "Au", "Au", "Au", "Au", "Au", "Au", "Au", "Au", "Au", "Au", "Au", "Au", "Au", "Au", "Au", "Au", "Au", "Au"], "positions_angstrom": [[-3.975, -7.921, 5.5], [-3.975, -3.96, 5.5], [-3.975, -11.882, 5.5], [-5.446, -7.919, 6.559], [-5.446, -3.958, 6.559], [-5.446, -11.88, 6.559], [-0.023, -5.941, 6.553], [-0.023, -1.98, 6.553], [-0.023, -9.902, 6.553], [-2.717, -5.94, 6.534], [-2.717, -1.979, 6.534], [-2.717, -9.901, 6.534], [-4.439, -7.923, 8.249], [-4.439, -3.962, 8.249], [-4.439, -0.001, 8.249], [-1.554, -7.921, 7.737], [-1.554, -3.96, 7.737], [-1.554, -11.882, 7.737], [-2.801, -7.922, 9.346], [-2.801, -3.961, 9.346], [-2.801, 0.0, 9.346], [-2.801, -5.942, 9.346], [-2.801, -1.98, 9.346], [-2.801, -9.902, 9.346], [0.0, -5.942, 9.346], [0.0, -1.98, 9.346], [0.0, -9.902, 9.346], [-1.135, -7.927, 10.431], [-1.162, -3.962, 10.397], [-1.161, -0.0, 10.401], [-4.017, -7.917, 10.974], [-4.033, -3.954, 10.953], [-4.033, -11.881, 10.956], [-2.929, -5.921, 12.305], [-2.963, -1.977, 12.359], [-2.928, -9.913, 12.307], [-0.115, -7.915, 12.142], [-0.084, -3.95, 12.121], [-0.083, -11.886, 12.128], [-5.608, -5.934, 12.036], [-5.604, -1.979, 12.043], [-5.596, -9.902, 12.053], [-1.645, -7.918, 13.071], [-1.681, -3.952, 12.988], [-1.678, -11.882, 12.994], [-1.851, -12.434, 15.321], [-1.86, -9.439, 15.435], [-1.872, -6.458, 15.42], [-1.859, -15.354, 15.315], [-4.636, -12.04, 14.698], [-4.658, -9.311, 15.1], [-4.671, -6.614, 15.033], [-4.639, -15.751, 14.687], [-3.268, -13.896, 17.264], [-3.262, -10.974, 17.328], [-3.26, -7.943, 17.398], [-3.265, -4.932, 17.324], [-0.391, -13.897, 17.252], [-0.395, -10.968, 17.311], [-0.411, -7.94, 17.384], [-0.395, -4.937, 17.296], [-1.821, -12.404, 19.443], [-1.821, -9.433, 19.443], [-1.821, -6.463, 19.443], [-1.821, -15.375, 19.443], [-4.622, -12.404, 19.443], [-4.622, -9.433, 19.443], [-4.622, -6.463, 19.443], [-4.622, -15.375, 19.443], [-3.221, -13.89, 21.493], [-3.221, -10.919, 21.493], [-3.221, -7.948, 21.493], [-3.221, -4.977, 21.493], [-0.42, -13.89, 21.493], [-0.42, -10.919, 21.493], [-0.42, -7.948, 21.493], [-0.42, -4.977, 21.493]]}, "structure_relaxed_by_DFT": {"cell_angstrom": [[-5.602, 0.0, 0.0], [0.0, -11.883, 0.0], [0.0, 0.0, 26.993]], "elements": ["O", "O", "O", "Mo", "Mo", "Mo", "O", "O", "O", "Sr", "Sr", "Sr", "O", "O", "O", "O", "O", "O", "Mo", "Mo", "Mo", "O", "O", "O", "Sr", "Sr", "Sr", "O", "O", "O", "O", "O", "O", "Sr", "Sr", "Sr", "Mo", "Mo", "Mo", "O", "O", "O", "O", "O", "O", "Au", "Au", "Au", "Au", "Au", "Au", "Au", "Au", "Au", "Au", "Au", "Au", "Au", "Au", "Au", "Au", "Au", "Au", "Au", "Au", "Au", "Au", "Au", "Au", "Au", "Au", "Au", "Au", "Au", "Au", "Au", "Au"], "positions_angstrom": [[-3.975, -7.921, 5.5], [-3.975, -3.96, 5.5], [-3.975, -11.882, 5.5], [-5.446, -7.919, 6.559], [-5.446, -3.958, 6.559], [-5.446, -11.88, 6.559], [-0.023, -5.941, 6.553], [-0.023, -1.98, 6.553], [-0.023, -9.902, 6.553], [-2.717, -5.94, 6.534], [-2.717, -1.979, 6.534], [-2.717, -9.901, 6.534], [-4.439, -7.923, 8.249], [-4.439, -3.962, 8.249], [-4.439, -0.001, 8.249], [-1.554, -7.921, 7.737], [-1.554, -3.96, 7.737], [-1.554, -11.882, 7.737], [-2.801, -7.922, 9.346], [-2.801, -3.961, 9.346], [-2.801, 0.0, 9.346], [-2.801, -5.942, 9.346], [-2.801, -1.98, 9.346], [-2.801, -9.902, 9.346], [0.0, -5.942, 9.346], [0.0, -1.98, 9.346], [0.0, -9.902, 9.346], [-1.154, -7.922, 10.428], [-1.159, -3.964, 10.382], [-1.16, 0.005, 10.386], [-4.04, -7.922, 10.968], [-4.041, -3.96, 10.947], [-4.041, -11.882, 10.949], [-2.944, -5.931, 12.301], [-2.97, -1.981, 12.343], [-2.943, -9.912, 12.308], [-0.105, -7.919, 12.125], [-0.07, -3.955, 12.118], [-0.07, -11.886, 12.122], [-5.572, -5.926, 12.03], [-5.582, -1.981, 12.011], [-5.568, -9.914, 12.044], [-1.656, -7.921, 13.013], [-1.693, -3.957, 12.919], [-1.69, -11.888, 12.926], [-1.752, -12.448, 15.251], [-1.838, -9.458, 15.36], [-1.843, -6.44, 15.35], [-1.754, -15.341, 15.247], [-4.562, -12.09, 14.678], [-4.64, -9.318, 15.068], [-4.647, -6.583, 15.026], [-4.566, -15.669, 14.68], [-3.267, -13.895, 17.133], [-3.251, -10.995, 17.222], [-3.253, -7.945, 17.297], [-3.252, -4.911, 17.218], [-0.39, -13.896, 17.218], [-0.39, -10.959, 17.247], [-0.415, -7.946, 17.294], [-0.39, -4.947, 17.242], [-1.832, -12.408, 19.307], [-1.832, -9.437, 19.307], [-1.832, -6.466, 19.307], [-1.832, -15.379, 19.307], [-4.633, -12.408, 19.307], [-4.633, -9.437, 19.307], [-4.633, -6.466, 19.307], [-4.633, -15.379, 19.307], [-3.232, -13.893, 21.357], [-3.232, -10.923, 21.357], [-3.232, -7.952, 21.357], [-3.232, -4.981, 21.357], [-0.432, -13.893, 21.357], [-0.432, -10.923, 21.357], [-0.432, -7.952, 21.357], [-0.432, -4.981, 21.357]]}, "notes_on_the_results": {"known_limit": "There is no Hubbard U, and no spin unless the metal is a magnet, so the oxide's metal ions at the cut face may be poorly described. "}, "run_times": ["search of a film's placings with PET-MAD (77 atoms): 48 s on 16 vCPUs (Intel Xeon).", "r²SCAN+rVV10 relaxation of a slab, 5 runs (32 to 77 atoms): 28 to 251 s each on 16 vCPUs (AMD EPYC, Intel Xeon)."]}